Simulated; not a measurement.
{"formula": "Gd6WO12", "space_group": "R-3", "property": "magnetic ordering temperature, exchange couplings and magnons", "method": {"name": "r²SCAN fit to collinear orders' energies, with a classical Monte Carlo", "program": "The DFT code and UppASD 6.0.2", "known_error": "Our tests had too few crystals with such spins to give its error."}, "notes": ["These values belong to the calculated collinear order, which may well not be the real one, and another order would have others.", "The couplings are from the energies of collinear orders, with the relaxed crystal held. 13 runs were made, in cells of up to 38 atoms. The k-meshes have 24 to 54 points.", "The model leaves out anisotropy, which can hold a collinear order against a small gain.", "The Curie–Weiss temperature is much rougher than an ordering temperature, and can have the wrong sign where couplings compete.", "A coupling's neighbours are the number of such pairs that an atom of its first site has, on average.", "With the same couplings, quantum spins S would have mean-field and Curie–Weiss temperatures (S + 1)/S times as large as these classical ones.", "The model leaves out the spins' dipolar energy, which matters where they order at a few kelvin.", "The values leave out spin–orbit coupling.", "The remaining notes are on the crystal's structure and ground state.", "In a wide-gap oxide of Ti, V, Nb, Ta, Mo or W, the gap in r²SCAN is typically 0 to 15% below the measured edge of absorption, by our tests.", "With spin–orbit coupling a gap in r²SCAN is usually too narrow, so it needn't be nearer the real one than the gap without.", "r²SCAN can choose the wrong magnetic order, or give one to a crystal that really has none."], "caution": "Some of these results are doubtful; see the notes after them.", "values": {"neel_temperature_K": null, "mean_field_temperature_K": null, "curie_weiss_temperature_K": -25, "model_keeps_the_order": false, "magnon_bandwidth_meV": null, "mean_spins_with_what_they_induce_μB": {"Gd": 7.0}, "chief_couplings": [{"pair": "Gd–Gd", "distance_Å": 3.61, "neighbours": 2, "spins": "opposed", "J_meV": -1.0}, {"pair": "Gd–Gd", "distance_Å": 3.65, "neighbours": 1, "spins": "opposed", "J_meV": -1.27}, {"pair": "Gd–Gd", "distance_Å": 3.65, "neighbours": 4, "spins": "half opposed", "J_meV": -0.69}, {"pair": "Gd–Gd", "distance_Å": 4.06, "neighbours": 2, "spins": "parallel", "J_meV": -0.25}, {"pair": "Gd–Gd", "distance_Å": 5.43, "neighbours": 1, "spins": "opposed", "J_meV": -0.03}]}, "structure": {"cell": {"a": 9.896, "c": 9.472}, "sites": [["Gd", "18f", 0.0441, 0.2558, 0.6448], ["W", "3a", 0, 0, 0], ["O", "18f", 0.034, 0.2242, 0.4013], ["O", "18f", 0.0386, 0.1808, 0.8893]], "relaxed_in": "r²SCAN", "starting_structure": "a calculated one from the Materials Project"}, "ground_state": {"method": "r²SCAN", "program": "dft", "energy_above_hull_meV_per_atom": 0, "magnetic_order": "antiferromagnetic"}, "notes_on_the_results": {"notes": ["They are fitted to E = −Σ J e·e over pairs of unit vectors, so a positive J favours parallel spins. There are 7 couplings, out to 5.4 Å, which take in those of longer bonds. Of the couplings, 1 is too small to tell from none, and taken as none. The fit misses the energies by 0.01 meV per spin, where those energies span 4.7 meV per spin.", "All of one atom's couplings add up to: Gd +2.80 meV. In such a sum each counts as positive where it favours this order. In the model, parallel spins lie 4.7 meV per spin above this order, with the structure held.", "Cooled in UppASD, the model ends in a spiral or canted state, 0.04 meV per spin below this order. That gain is 2.7% of the cooled state's energy. In that state the Gd–Gd pairs at 3.61 Å that are opposed in this order have a mean cosine of −0.75, and the Gd–Gd pairs at 3.65 Å that are parallel in this order have a mean cosine of +0.31.", "In a classical Monte Carlo (UppASD) the cooled state orders at 4.0 K, against 11 K in mean field. Since that state isn't the collinear order that was calculated, neither of its temperatures is given as a value."]}, "run_times": {"this_property": ["r²SCAN single point, 2 runs (19 atoms, 54 k-points, spin-polarised): 76 s to 2.0 min each on 4 vCPUs (AMD EPYC).", "r²SCAN single point, 11 runs (spin-polarised): from 22 s (38 atoms, 3×3×3 k-mesh) to 2.2 min (38 atoms, 24 k-points) on 16 vCPUs, summing to 11 min.", "UppASD, classical Heisenberg Monte Carlo temperature scan with the model's ground state (6 spins and 30 couplings per cell, supercells of some thousands of spins): 30 s on 16 vCPUs (Intel Xeon).", "Together these used 3.3 vCPU-hours."]}}